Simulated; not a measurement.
{"material": "amorphous Ge₁₁As₆Se₇₄Te₉", "family": "selector and phase-change alloys", "design": {"base": "Se", "second": "Ge", "second_percent": 11, "third": "As", "third_percent": 6, "fourth": "Te", "fourth_percent": 9}, "nominal_atomic_percent": {"As": 6.0, "Ge": 11.0, "Se": 74.0, "Te": 9.0}, "method": "One cell of this glass, which learned potentials quenched from the melt and DFT then relaxed. One cell's values scatter about the glass's. The melts were cooled under a load, which was chosen to bring six trial glasses near their measured densities. So fast a quench leaves more disorder than a real glass has, and the composition may really crystallise or unmix. VASP then calculated the cells in r²SCAN+rVV10 at one k-point, without spin. A cell counts as relaxed if no force is over 0.15 eV/Å. A learned potential proposes how the ions follow a strain or a field, and directions in which it slides are pinned. That can leave one cell's modulus a fifth too high. The moduli are Voigt's averages, an upper bound. Neighbours are counted within 0.4 Å of the sum of their covalent radii but not across four-membered rings, and their means are over the atoms. The mean bond length averages each kind of bond's median. The formation energy is from the elements' crystals and molecules, whose runs had their own cutoff and k-meshes, with no correction. The electrons' responses are plain r²SCAN's. The spectrum is of independent electrons on a finer mesh, with the empty bands raised by HSE06's shift. Tauc's line is fitted where α is 100,000 to 400,000 per cm. The index is at 1550 nm, from that spectrum alone. The index leaves out the defects' absorption, below the Tauc gap or under 0.25 eV in r²SCAN. A nearly gapless cell's index can be a fifth from the others'.", "check_against_measurements": {"summary": "Against measurements on chalcogenide films and glasses, this method's mean error, and its root-mean-square error in a change, were: density 3% low and 4% (32 cases, and 1 with no value); Young's modulus 14% low and 20% (32 cases); index 7% high and 11% (18 cases); dielectric constant κ 4% high and 24% (8 cases, and 2 with no value); Tauc gap 22% low and 29% (27 cases). Over amorphous materials of all sorts, they were 1% high and 2% for 50 bond lengths, and 1% high and 13% for 53 coordination numbers. Between like materials the Tauc gap did no better than predicting no change. There were too few cases to judge dielectric constant κ. No formation energy or thermal conductivity was compared.", "properties": {"density": {"bar": "met", "least_change_taken_as_resolved": "10%"}, "Young's modulus": {"bar": "missed, with an error in a change of 20%, against a bar of 13% and 44% for predicting no change", "least_change_taken_as_resolved": "22%"}, "refractive index": {"bar": "missed, with an error in a change of 11%, against a bar of 3.5% and 22% for predicting no change", "least_change_taken_as_resolved": "13%"}, "mean bond length": {"bar": "missed, with an error in a change of 2.7% among films, against a bar of 2% and 22% for predicting no change", "least_change_taken_as_resolved": "4%"}, "mean coordination number": {"bar": "missed, with an error in a change of 13% (15% among films), against a bar of 10% and 69% for predicting no change", "least_change_taken_as_resolved": "17%"}}, "failed": {"Tauc gap, between like materials": "an error in a change of 29%, against a bar of 9% and 24% for predicting no change"}}, "atoms_in_the_cell": {"As": 6, "Ge": 11, "Se": 74, "Te": 9}, "density_g_per_cm3": 4.328, "youngs_modulus_gpa": 10.806, "mean_coordination": 2.32, "mean_bond_length_angstrom": 2.426, "formation_energy_ev_per_atom": -0.018, "static_dielectric_constant": 9.563, "refractive_index": 2.715, "tauc_gap_ev": 1.411, "bulk_modulus_gpa": 11.717, "shear_modulus_gpa": 4.013, "electronic_dielectric_constant": 7.168, "hse06_gap_between_levels_at_gamma_ev": 1.718, "failures": [], "structure_from_the_learned_potential": {"cubic_cell_side_angstrom": 14.552, "positions_angstrom": {"As": [[12.511, 10.452, 11.085], [2.196, 11.731, 14.419], [7.025, 14.411, 10.619], [10.525, 8.874, 7.195], [5.251, 13.07, 8.035], [13.814, 13.526, 3.785]], "Ge": [[13.677, 2.412, 0.737], [6.213, 8.594, 4.311], [4.717, 9.833, 7.056], [9.989, 7.873, 11.246], [0.248, 13.014, 11.84], [1.303, 5.077, 0.728], [9.187, 7.592, 0.062], [1.799, 3.509, 7.347], [6.55, 2.615, 12.561], [4.291, 4.898, 11.242], [10.825, 3.597, 7.526]], "Se": [[10.954, 9.121, 0.683], [4.25, 7.152, 1.487], [4.933, 7.492, 7.093], [13.869, 7.728, 5.501], [5.495, 6.275, 12.772], [13.669, 6.106, 7.309], [13.173, 11.71, 13.031], [5.914, 10.849, 8.81], [11.268, 13.214, 9.577], [10.348, 10.028, 12.179], [2.98, 12.704, 7.16], [12.848, 4.334, 12.363], [0.589, 11.736, 4.62], [2.111, 5.581, 10.584], [10.185, 6.829, 5.941], [13.717, 0.388, 10.909], [1.181, 6.757, 13.606], [14.052, 10.068, 3.329], [2.467, 10.411, 7.403], [13.325, 0.106, 0.518], [9.191, 10.423, 5.878], [11.845, 3.592, 14.334], [1.88, 9.822, 11.547], [12.746, 3.339, 8.878], [7.162, 7.455, 6.197], [14.526, 8.418, 0.174], [5.36, 10.726, 4.96], [7.226, 8.941, 14.164], [7.857, 9.059, 2.626], [2.69, 5.518, 8.306], [3.679, 10.548, 12.878], [9.552, 5.595, 7.904], [11.217, 5.924, 2.187], [4.234, 7.333, 3.852], [9.649, 6.16, 12.831], [13.425, 8.217, 11.461], [4.227, 3.052, 12.714], [14.274, 4.126, 6.243], [0.941, 1.915, 10.716], [4.537, 14.407, 4.607], [6.183, 0.36, 3.006], [2.086, 1.541, 8.696], [6.589, 0.282, 12.931], [12.854, 9.422, 6.728], [5.071, 1.765, 1.432], [9.729, 1.6, 8.283], [0.097, 0.417, 5.554], [8.126, 3.417, 14.153], [10.993, 3.261, 5.178], [4.706, 1.634, 6.149], [8.086, 12.334, 11.21], [11.868, 7.264, 9.944], [4.699, 13.911, 10.177], [8.785, 12.347, 0.408], [1.183, 2.938, 14.277], [5.471, 4.241, 9.298], [3.556, 4.927, 1.44], [3.205, 3.309, 5.432], [14.232, 5.366, 2.509], [13.938, 3.085, 3.012], [12.675, 12.661, 7.825], [10.494, 0.35, 2.531], [8.823, 6.159, 1.963], [8.95, 0.115, 0.744], [7.668, 2.081, 7.281], [12.516, 0.095, 6.47], [11.547, 8.147, 2.813], [3.857, 12.784, 1.26], [7.987, 7.906, 9.911], [2.038, 13.795, 13.164], [0.615, 14.016, 1.842], [5.223, 10.859, 1.444], [7.4, 3.547, 10.536], [1.123, 11.57, 10.149]], "Te": [[9.024, 11.998, 8.858], [6.245, 8.473, 11.737], [9.268, 14.247, 4.68], [11.162, 3.058, 10.896], [8.488, 2.639, 4.838], [10.414, 11.629, 3.994], [6.645, 3.739, 1.638], [1.534, 8.89, 2.208], [7.517, 11.688, 2.583]]}}, "structure_relaxed_by_dft": {"cubic_cell_side_angstrom": 14.677, "positions_angstrom": {"As": [[12.722, 10.544, 11.214], [2.173, 11.93, 14.602], [7.112, 14.413, 9.836], [10.34, 8.708, 7.364], [4.722, 12.91, 8.207], [13.583, 13.824, 3.507]], "Ge": [[13.945, 2.952, 0.721], [5.778, 8.796, 4.469], [3.996, 9.9, 7.102], [9.974, 8.206, 11.412], [0.489, 13.077, 11.849], [1.689, 5.272, 0.709], [9.416, 7.82, 0.209], [1.982, 3.836, 7.671], [7.33, 2.481, 12.341], [4.746, 4.67, 11.575], [10.925, 3.48, 7.751]], "Se": [[11.239, 9.137, 1.053], [4.337, 7.528, 1.405], [4.157, 7.538, 6.957], [13.718, 7.603, 5.937], [5.705, 6.461, 12.841], [13.471, 5.908, 7.698], [13.426, 11.956, 13.054], [4.884, 10.704, 9.115], [11.804, 13.479, 9.564], [10.539, 10.346, 12.313], [2.352, 12.945, 7.42], [13.291, 4.527, 12.25], [0.349, 12.083, 4.333], [2.378, 4.836, 11.268], [9.955, 6.668, 6.136], [14.262, 0.239, 10.622], [1.269, 6.97, 13.728], [14.128, 10.028, 3.585], [1.749, 10.665, 7.102], [13.154, 0.757, 0.282], [8.891, 10.098, 5.972], [12.55, 4.661, 14.445], [2.029, 9.849, 12.043], [12.83, 3.068, 9.141], [6.453, 7.494, 6.376], [14.259, 8.267, 0.03], [5.125, 10.935, 5.297], [7.669, 9.243, 14.097], [7.376, 9.038, 2.797], [2.434, 5.726, 9.106], [3.815, 10.605, 13.398], [9.573, 5.432, 8.125], [11.125, 5.816, 2.522], [3.807, 7.65, 3.714], [9.889, 6.462, 13.028], [13.451, 8.246, 11.691], [5.009, 2.625, 12.776], [14.544, 4.21, 6.517], [1.203, 1.933, 10.76], [4.422, 0.437, 4.908], [6.181, 0.36, 3.335], [2.563, 1.813, 8.806], [7.936, 0.216, 12.037], [12.668, 9.43, 6.872], [5.426, 1.564, 1.398], [9.717, 1.481, 8.283], [14.665, 0.558, 5.183], [8.757, 2.787, 14.248], [11.318, 3.27, 5.402], [4.883, 2.311, 6.25], [8.011, 12.156, 10.068], [11.863, 7.59, 10.065], [4.777, 13.972, 10.375], [8.383, 11.416, 0.085], [1.469, 3.087, 14.498], [5.832, 4.388, 9.491], [4.042, 5.239, 1.08], [3.278, 3.943, 5.67], [0.344, 5.677, 2.651], [14.232, 3.427, 3.03], [13.078, 12.92, 7.688], [10.363, 14.335, 2.596], [8.874, 6.195, 1.934], [8.451, 14.168, 1.239], [7.852, 2.234, 7.068], [12.805, 0.365, 6.541], [11.593, 8.015, 3.136], [3.584, 12.951, 1.624], [8.125, 8.043, 9.878], [2.131, 13.976, 13.293], [0.124, 14.244, 1.483], [4.93, 11.024, 1.749], [7.9, 4.064, 10.614], [1.529, 11.488, 10.417]], "Te": [[9.859, 12.167, 8.354], [5.887, 8.284, 11.099], [9.526, 13.97, 5.004], [11.463, 2.98, 11.297], [8.967, 2.344, 4.75], [10.249, 11.316, 4.186], [7.07, 3.502, 1.325], [1.171, 8.967, 2.004], [7.428, 11.714, 2.442]]}}, "run_times": ["melt and quench on a learned NEP in LAMMPS, and an anneal on PET-MAD-S 1.6, 6 runs (100 atoms): 685 to 764 s each on 4 vCPUs (Intel Xeon).", "r²SCAN+rVV10 relaxation in VASP, 6 runs (100 atoms): 620 to 1,971 s each on 16 vCPUs (AMD EPYC).", "r²SCAN response to a field in VASP, 3 runs (100 atoms): 2,363 to 2,807 s each on 16 vCPUs (AMD EPYC).", "r²SCAN+rVV10 force constants in VASP, 3 runs (100 atoms): 487 to 849 s each on 16 vCPUs (AMD EPYC, Intel Xeon).", "r²SCAN+rVV10 elastic constants in VASP, 6 runs (100 atoms): 823 to 1,274 s each on 16 vCPUs (AMD EPYC, Intel Xeon).", "HSE06 levels in VASP, 4 runs (100 atoms): 158 to 230 s each on 16 vCPUs (AMD EPYC, Intel Xeon).", "r²SCAN optical spectrum in VASP, 4 runs (100 atoms): 502 to 868 s each on 16 vCPUs (AMD EPYC, Intel Xeon).", "r²SCAN response to a field in VASP, with no result: 112 s on 16 vCPUs (Intel Xeon)."]}